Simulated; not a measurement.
{"formula": "K3(B12H12)I", "space_group": "R-3m", "property": "Seebeck coefficient against doping and temperature", "of": {"carriers": "holes"}, "method": {"name": "Boltzmann equation at a constant relaxation time, on HSE06's bands with spin–orbit coupling, as our own script fitted them to its levels and r²SCAN's", "program": "The DFT code and BoltzTraP2 26.3.1", "known_error": "In our only tests with gaps over 1 eV in r²SCAN, on three oxides and TiCoSb, whose gaps reach 2.2 eV, it fell short of all 14 measured coefficients, typically by a third."}, "notes": ["BoltzTraP2 interpolated the bands from 76 k-points that symmetry leaves distinct, and misses further points near the edges by about 1 meV.", "Each mass is that of one parabolic band with as many holes and the same conductivity or Seebeck coefficient.", "The values without an axis are for grains of all orientations side by side.", "While one sign of carrier conducts, the coefficient depends on how the relaxation time changes with energy, and not on its length. The second set of values has scattering in proportion to the density of states, which in doped crystals missed measurements by more, nearly always falling short, and sometimes had the wrong sign.", "The highest power factor is sought among the dopings of 10¹⁷ to 10²¹ per cm³ that give the coefficient the carriers' own sign, and leave the Fermi level within 0.5 eV of the gap.", "Doping only moves the Fermi level in the static crystal's bands, which is crude at 10²¹ per cm³. Phonon drag and polarons are left out, and whether the crystal can be so doped or so heated isn't calculated.", "The remaining notes are on the crystal's structure and ground state.", "The gap in r²SCAN is typically 20 to 30% too narrow, by our tests.", "With spin–orbit coupling a gap in r²SCAN is usually too narrow, so it needn't be nearer the real one than the gap without."], "structure": {"cell": {"a": 10.193, "c": 11.193}, "sites": [["K", "9d", 0.5, 0, 0.5], ["B", "18h", 0.0579, 0.9421, 0.3801], ["B", "18h", 0.0939, 0.9061, 0.5285], ["H", "18h", 0.0989, 0.9011, 0.2951], ["H", "18h", 0.1605, 0.8395, 0.55], ["I", "3a", 0, 0, 0]], "relaxed_in": "r²SCAN", "starting_structure": "a measured one from the Crystallography Open Database"}, "values": {"net_doping_per_cm3": [1e+18, 1e+19, 1e+20, 1e+21], "seebeck_coefficient_microvolt_per_K": {"300 K": [705, 507, 309, 109], "600 K": [749, 550, 352, 150], "900 K": [772, 574, 375, 173]}, "seebeck_coefficient_with_scattering_by_density_of_states_microvolt_per_K": {"300 K": [672, 474, 279, 93], "600 K": [733, 534, 336, 136], "900 K": [762, 564, 365, 165]}, "seebeck_coefficient_by_axis_microvolt_per_K": {"a": {"300 K": [698, 500, 302, 104], "600 K": [745, 546, 348, 146], "900 K": [770, 572, 373, 172]}, "c": {"300 K": [729, 531, 331, 124], "600 K": [761, 563, 364, 160], "900 K": [778, 579, 380, 177]}}, "conductivity_over_relaxation_time_1e18_per_ohm_m_s": {"300 K": [0.0081, 0.08, 0.79, 6.5], "600 K": [0.005, 0.05, 0.49, 4.2], "900 K": [0.0035, 0.035, 0.34, 3.0]}, "conductivity_over_relaxation_time_by_axis_1e18_per_ohm_m_s": {"a": {"300 K": [0.0094, 0.094, 0.92, 7.3], "600 K": [0.0056, 0.056, 0.55, 4.6], "900 K": [0.0039, 0.039, 0.38, 3.3]}, "c": {"300 K": [0.0053, 0.053, 0.53, 4.9], "600 K": [0.0038, 0.038, 0.38, 3.4], "900 K": [0.0028, 0.028, 0.27, 2.5]}}, "fermi_level_below_the_valence_band_top_eV": {"300 K": [-0.16, -0.1, -0.04, 0.04], "600 K": [-0.37, -0.25, -0.13, 0.0], "900 K": [-0.6, -0.42, -0.24, -0.05]}, "conductivity_mass_in_electron_masses": {"300 K": [3.5, 3.5, 3.6, 4.3], "600 K": [5.6, 5.6, 5.7, 6.7], "900 K": [8.1, 8.1, 8.2, 9.3]}, "seebeck_mass_in_electron_masses": {"300 K": [5.2, 5.1, 5.1, 4.0], "600 K": [3.6, 3.6, 3.6, 3.0], "900 K": [2.9, 2.9, 2.9, 2.5]}, "highest_power_factor_over_relaxation_time_1e10_W_per_m_K2_s": {"300 K": 11, "600 K": 10, "900 K": 9.3}, "doping_at_that_power_factor_per_cm3": {"300 K": 4e+20, "600 K": 6e+20, "900 K": 7e+20}, "seebeck_coefficient_at_that_power_factor_microvolt_per_K": {"300 K": 190, "600 K": 198, "900 K": 200}, "gap_of_these_bands_eV": 5.65}, "ground_state": {"method": "r²SCAN", "program": "dft", "energy_above_hull_meV_per_atom": 6, "magnetic_order": "none"}, "notes_on_the_results": {"notes": ["The bands are r²SCAN's, corrected by a fit to HSE06's own levels at 36 k-points. Near the edges the fit misses a point that is left out of it by about 2 meV, on average.", "The bands have a gap of 5.65 eV, against a gap of 5.08 eV in r²SCAN with spin–orbit coupling.", "Within 0.3 eV of their top, the valence bands have maxima at the zone-boundary point k = (0.5, 0, 0.5) (3 valleys) and at Γ (one valley, 0.15 eV lower). Here k is in the reciprocal axes of the conventional cell. Valleys with a barrier of under 15 meV between them count as one."]}, "run_times": {"this_property": ["r²SCAN+SOC single point with band energies, 5 runs (28 atoms, 32 k-points): from 6 s (bands at 4 k-points) to 43 s (bands at 63 k-points) on 16 vCPUs (Intel Xeon), summing to 1.8 min.", "Gaussian-process model of a hybrid's correction to the bands, 3 runs: 1 s each on 4 vCPUs (AMD EPYC), summing to 3 s.", "HSE06+SOC single point with band energies, 2 runs (28 atoms, 3×3×3 k-mesh, light settings): 4.4 min (bands at 12 k-points) and 4.7 min (bands at 18 k-points) on 16 vCPUs (Intel Xeon).", "BoltzTraP2, band interpolation and Boltzmann transport (28 atoms, 12 bands, 76 irreducible k-points): 3 s on 4 vCPUs (AMD EPYC).", "BoltzTraP2, band interpolation and search for valleys (28 atoms, 12 bands, 76 irreducible k-points): 2 s on 4 vCPUs (AMD EPYC).", "Together these used 2.9 vCPU-hours."]}}